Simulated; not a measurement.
{"formula": "Ce5Si3", "space_group": "P6_3/mcm", "property": "a calculation that gave no result", "of": {"calculation": "magnetocrystalline anisotropy", "settings": {"functional": "r2SCAN", "self-consistent": false}}, "method": {"name": "magnetocrystalline anisotropy, for the crystal as relaxed in r²SCAN", "program": "dft"}, "notes": ["The remaining notes are on the crystal's structure and ground state.", "A real form can lie above another if it is made at high pressure or temperature. DFT can also misrank two forms, as r²SCAN puts rutile above anatase, and hcp Co above bcc.", "r²SCAN leaves the 4f electron of trivalent Ce at the Fermi level, which can make an insulator a metal. A partly filled 4f shell has several states in r²SCAN, and a calculation can end in one that is up to 0.1 eV per atom above the lowest.", "r²SCAN can give a metal moments that are too large, or that the real one lacks, and can choose the wrong order."], "caution": "The crystal's structure or ground state is in some doubt; see the notes after the results.", "structure": {"cell": {"a": 8.953, "c": 6.308}, "sites": [["Ce", "4d", "1/3", "2/3", 0], ["Ce", "6g", 0.2761, 0, 0.25], ["Si", "6g", 0.6258, 0, 0.25]], "relaxed_in": "r²SCAN", "starting_structure": "a calculated one from the Materials Project"}, "ground_state": {"method": "r²SCAN", "program": "dft", "energy_above_hull_meV_per_atom": 30, "magnetic_order": "ferromagnetic"}, "notes_on_the_results": {"notes": ["The anisotropy is not settled, since the spins' response to spin–orbit coupling could not be solved.", "The remaining notes are on the crystal's structure and ground state.", "The crystal lies 30 meV per atom above another structure of this formula, one from the Materials Project in space group I4/mcm."]}, "run_times": {"this_calculation": ["r²SCAN single point with force-theorem magnetic anisotropy, stopped by an error (16 atoms, 150 k-points, spin-polarised): 2.2 min on 16 vCPUs (AMD EPYC)."]}}